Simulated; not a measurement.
{"formula": "TaV2InC2", "space_group": "P6_3/mmc", "property": "relaxed structure and formation energy", "method": {"name": "r²SCAN", "program": "dft", "known_error": "On magnetic metals in our tests, it missed measured formation enthalpies by 0.08 eV per atom and volumes by 2% on average. Its competing phases and elements may have used any of our builds. Put on one zero, their energies agreed within 0.13 meV per atom in nine of ten, but about one magnetic run in fifty ended in another state."}, "notes": ["A learned potential took the relaxation's first steps, and DFT finished it. No distortion of lower symmetry was looked for, except any that an order of spins or orbitals brings, so the crystal may be unstable against one.", "The values with spin–orbit coupling rest on a further run, with no atom moved and the spins started along c. All the others leave it out.", "The hull is built from a list of measured and predicted phases of these elements, in the same method. Most of those were relaxed by a learned potential and then loosely by DFT, which in a few left the potential's cell as it was.", "In our tests the cohesive energies of 22 transition metals missed by 0.4 eV per atom on average, and a compound carries its elements' errors in proportion.", "The states at the Fermi level are averaged over about 0.1 eV.", "Our list of phases has no other structure of this formula, so none was compared.", "r²SCAN can give a metal moments that are too large, or that the real one lacks, and can choose the wrong order."], "caution": "Some of these results are doubtful; see the notes after them.", "structure": {"cell": {"a": 3.062, "c": 18.781}, "sites": [["Ta", "2a", 0, 0, 0], ["V", "4f", "1/3", "2/3", 0.1257], ["In", "2b", 0, 0, 0.25], ["C", "4f", "1/3", "2/3", 0.5722]], "relaxed_in": "r²SCAN", "before_relaxation": {"source": "a calculated one, made by putting other elements into a structure from the Materials Project or the Crystallography Open Database and relaxing it with the learned potential PET-OMat", "space_group": "P6_3/mmc", "cell": {"a": 3.088, "c": 18.639}, "sites": [["Ta", "2a", 0, 0, 0], ["V", "4f", "1/3", "2/3", 0.1256], ["In", "2b", 0, 0, 0.25], ["C", "4f", "1/3", "2/3", 0.5725]]}}, "values": {"formation_energy_eV_per_atom": -0.543, "energy_above_hull_meV_per_atom": 8, "cohesive_energy_eV_per_atom": 6.36, "band_gap_eV": 0.0, "states_at_fermi_level_per_eV_per_atom": 0.47, "unenhanced_sommerfeld_coefficient_mJ_per_K2_per_mol_of_atoms": 1.11, "density_g_per_cm3": 9.19, "volume_Å3_per_atom": 12.71, "magnetic_order": "antiferromagnetic", "kind_of_order_is_decided_in_this_method": true, "net_moment_μB_per_formula_unit": 0.0, "formation_energy_with_spin_orbit_eV_per_atom": -0.542, "band_gap_with_spin_orbit_eV": 0.0, "states_at_fermi_level_with_spin_orbit_per_eV_per_atom": 0.48, "dimensions_of_bonding": 3, "is_polar": false, "nearest_neighbours_Å": {"V–C": 2.03, "Ta–C": 2.23, "V–In": 2.93}, "neighbours": {"Ta": "6 C at 2.23 Å, 6 V at 2.95 Å and 6 Ta at 3.06 Å [TaC₆ octahedron, angles 87 to 93°]", "V": "3 C at 2.03 Å, 3 In at 2.93 Å, 3 Ta at 2.95 Å and 6 V at 3.06 Å", "In": "6 V at 2.93 Å and 6 In at 3.06 Å [anticuboctahedron]", "C": "3 V at 2.03 Å and 3 Ta at 2.23 Å [CV₃Ta₃ octahedron, angles 87 to 98°]"}, "lowest_mixture_of_other_formulas": [{"formula": "V6C5", "space_group": "P3_112", "share_of_atoms": 0.55, "formation_energy_eV_per_atom": -0.662, "structure_is_from": "the Materials Project"}, {"formula": "Ta2C", "space_group": "P-3m1", "share_of_atoms": 0.25, "formation_energy_eV_per_atom": -0.698, "structure_is_from": "the Materials Project"}, {"formula": "V2In5", "space_group": "P4/mbm", "share_of_atoms": 0.117, "formation_energy_eV_per_atom": -0.106, "structure_is_by_analogy": true}, {"formula": "In", "share_of_atoms": 0.083}], "energy_above_that_mixture_meV_per_atom": 8}, "notes_on_the_results": {"notes": ["Through its 6 C, Ta shares edges with 6 Ta and 6 V, and corners with 6 V. Through its 3 C, V shares edges with 3 Ta, and corners with 3 Ta and 6 V (V–C–V 98°). That count leaves out In.", "The formation energy is relative to bcc Ta, bcc V, tetragonal In and graphite.", "In its magnetic order, a distortion shifts atoms by up to 0.01 Å, which is averaged out in the structure that is given."]}, "run_times": {"relaxation_and_ground_state": ["r²SCAN single point, 5 runs (12 atoms): from 5 s (288 k-points, light settings) to 27 s (288 k-points, spin-polarised, light settings) on 4 vCPUs (AMD EPYC), summing to 78 s.", "r²SCAN single point, 6 runs (spin-polarised): from 12 s (12 atoms, 768 k-points) to 43 s (24 atoms, 384 k-points) on 16 vCPUs (AMD EPYC), summing to 2.3 min.", "r²SCAN relaxation, 5 runs (spin-polarised): from 16 s (12 atoms, 288 k-points, 5 steps) to 43 s (24 atoms, 384 k-points, 4 steps) on 16 vCPUs (AMD EPYC), summing to 2.0 min.", "r²SCAN single point, 2 runs (12 atoms, 288 k-points, spin-polarised, light settings): 54 s to 2.3 min each on 4 vCPUs (AMD EPYC).", "r²SCAN single point (24 atoms, 144 k-points, spin-polarised, light settings): 70 s on 16 vCPUs (AMD EPYC).", "r²SCAN single point with band energies (24 atoms, 384 k-points, bands at 164 k-points, spin-polarised): 60 s on 16 vCPUs (AMD EPYC).", "r²SCAN single point with density of states (24 atoms, 70 k-points, 560-point k-mesh for the density of states, spin-polarised): 39 s on 16 vCPUs (AMD EPYC).", "r²SCAN+SOC single point with density of states (24 atoms, 70 k-points, 560-point k-mesh for the density of states): 2.2 min on 16 vCPUs (AMD EPYC).", "Together these used 2.8 vCPU-hours."]}}